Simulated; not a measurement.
{"formula": "HgCdTe2", "space_group": "P-4m2", "property": "Raman spectrum", "method": {"name": "harmonic modes at Γ, from force constants by displacements in r²SCAN+rVV10, and Born charges and Raman tensors by perturbation theory in r²SCAN, with Placzek's formula for a powder's areas at 532 nm and 300 K, off resonance", "program": "The DFT code, with our own scripts for the modes, their symmetries and their areas", "known_error": "In our tests on 40 insulators, half of 110 measured Raman lines were met within 1.4%, and nine in ten within 7%."}, "notes": ["Strongest means of largest area. Widths aren't calculated, and a narrow line may stand taller.", "The values leave out spin–orbit coupling.", "The remaining notes are on the crystal's structure and ground state.", "The ground state's two gaps alone don't show whether spin–orbit coupling has inverted the bands.", "With spin–orbit coupling a gap in r²SCAN+rVV10 is usually too narrow, unless the bands are inverted, so it needn't be nearer the real one than the gap without."], "caution": "Some of these results are doubtful; see the notes after them.", "structure": {"cell": {"a": 4.615, "c": 6.511}, "sites": [["Hg", "1a", 0, 0, 0], ["Cd", "1c", 0.5, 0.5, 0.5], ["Te", "2g", 0, 0.5, 0.2511]], "relaxed_in": "r²SCAN+rVV10", "starting_structure": "an ordered model of a disordered alloy, made by putting other elements into a structure from the Materials Project or the Crystallography Open Database and relaxing it with the learned potential PET-OMat"}, "values": {"lines_allowed_by_symmetry": 6, "strongest_line_cm-1": null, "strongest_line_percent_of_area": null, "strongest_line_efficiency_1e-9_per_cm_per_sr": null, "total_efficiency_1e-9_per_cm_per_sr": null, "lines": [{"frequency_cm-1": 20, "symmetry": "E", "area_percent_of_strongest": null, "kinetic_energy_and_motion": "Hg 37%, Cd 32%, Te 31%"}, {"frequency_cm-1": 99, "symmetry": "B2", "area_percent_of_strongest": null, "kinetic_energy_and_motion": "Hg 65%, Te 22%; stretches Hg–Te"}, {"frequency_cm-1": 118, "symmetry": "E", "area_percent_of_strongest": null, "kinetic_energy_and_motion": "Te 66%, Hg 26%; stretches Hg–Te"}, {"frequency_cm-1": 130, "symmetry": "A1", "area_percent_of_strongest": null, "kinetic_energy_and_motion": "Te 100%"}, {"frequency_cm-1": 134, "symmetry": "B2", "area_percent_of_strongest": null, "kinetic_energy_and_motion": "Cd 67%, Te 33%; stretches Cd–Te"}, {"frequency_cm-1": 148, "symmetry": "E", "area_percent_of_strongest": null, "kinetic_energy_and_motion": "Te 59%, Cd 40%; stretches Cd–Te"}], "optical_modes_by_where_symmetry_allows_them": {"Raman": "A1", "Raman and infrared": "2B2 + 3E"}, "mean_electronic_permittivity": 10.74}, "ground_state": {"method": "r²SCAN+rVV10", "program": "dft", "energy_above_hull_meV_per_atom": 5, "magnetic_order": "none"}, "notes_on_the_results": {"notes": ["In r²SCAN+rVV10 the least direct gap is only 0.30 eV, which is too small for us to rely on a response of third order. So the lines' areas are unsettled, and nothing that rests on them counts as a value.", "Its lines under 50 cm⁻¹ aren't counted among the strongest, in the shares or in the efficiencies. They lie close to the laser's own line, and their areas go nearly as the inverse square of an unsure frequency. As calculated, and in percent of the strongest line above 50 cm⁻¹, the area is 4538 at 20 cm⁻¹.", "By the unsettled areas, the line of largest area above 50 cm⁻¹, at 99 cm⁻¹ and of symmetry B2, has an efficiency of 416 × 10⁻⁹ per cm and steradian, and 46% of the area of all the transverse lines above 50 cm⁻¹. Together, they have 901 in the same unit.", "With a least direct gap of only 0.30 eV in r²SCAN+rVV10, the Raman strengths are rough, and in our test a gap of 1.2 eV gave ZnO the wrong strongest line. They grow fast as a gap narrows, so any error in the gap shows in them, and a laser of 2.33 eV that is near the real gap, or above it, gives other strengths, by resonance.", "Polar modes are given at their transverse frequencies, with only the Raman area that is scattered within about 15 cm⁻¹ of those. Their longitudinal and oblique waves scatter at other frequencies, up to 156 cm⁻¹, and are left out of the lines, the total and the shares.", "A separate calculation of its harmonic spectrum, by frozen waves, found no imaginary mode at its own wavevectors.", "The remaining notes are on the crystal's structure and ground state.", "In r²SCAN+rVV10, a gap as narrow as this crystal's is often half the real one, or less."]}, "run_times": {"this_property": ["r²SCAN+rVV10 finite-difference Γ-point phonons with their ground state (4 atoms, 256 k-points): 20 s on 16 vCPUs (AMD EPYC).", "r²SCAN DFPT permittivity and Born charges with their ground state (4 atoms, 256 k-points, 1,372-point k-mesh for the density and further k-points of its own for the field's response): 79 s on 4 vCPUs (AMD EPYC).", "r²SCAN DFPT Raman tensors and χ⁽²⁾ with their ground state (4 atoms, 100 k-points, 968-point k-mesh for the density and further k-points of its own for the field's response): 11 min on 16 vCPUs (AMD EPYC).", "Together these used 3.0 vCPU-hours."]}}